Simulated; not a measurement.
{"formula": "CuAlSeS", "space_group": "I2_12_12_1", "property": "Raman spectrum", "method": {"name": "harmonic modes at Γ, from force constants, Born charges and Raman tensors by perturbation theory in r²SCAN, with Placzek's formula for a powder's areas at 532 nm and 300 K, off resonance", "program": "The DFT code, with our own scripts for the modes, their symmetries and their areas", "known_error": "In our tests on 40 insulators, half of 110 measured Raman lines were met within 1.4%, and nine in ten within 7%; the line of largest area was the one that is measured strongest in 8 of 10 crystals (whose spectra we took from memory), and no efficiency was set against a measured one."}, "notes": ["Strongest means of largest area. Widths aren't calculated, and a narrow line may stand taller.", "Copper's filled 3d levels lie too high in r²SCAN, which often makes the gap far too narrow, so the electrons' response may be several times too large.", "Stability away from Γ wasn't calculated.", "The remaining notes are on the crystal's structure and ground state.", "r²SCAN puts Cu's and Ag's filled d levels too high, so such a compound's gap is typically 0.6 to 1.1 eV too narrow, and can close."], "caution": "Some of these results are doubtful; see the notes after them.", "structure": {"cell": {"a": 5.447, "b": 5.436, "c": 10.765}, "sites": [["Cu", "4c", 0, 0.25, 0.1395], ["Al", "4c", 0, 0.25, 0.6297], ["Se", "4b", 0.25, 0.4978, 0], ["S", "4a", 0.2614, 0, 0.25]], "relaxed_in": "r²SCAN", "starting_structure": "a calculated one from the Materials Project"}, "values": {"lines_allowed_by_symmetry": 21, "strongest_line_cm-1": 282, "strongest_line_percent_of_area": 40, "strongest_line_efficiency_1e-9_per_cm_per_sr": 1000, "total_efficiency_1e-9_per_cm_per_sr": 2600, "lines": [{"frequency_cm-1": 67, "symmetry": "B3", "area_percent_of_strongest": 18, "kinetic_energy_and_motion": "Cu 68%, Se 18%"}, {"frequency_cm-1": 78, "symmetry": "B2", "area_percent_of_strongest": "<1", "kinetic_energy_and_motion": "Cu 73%"}, {"frequency_cm-1": 99, "symmetry": "A", "area_percent_of_strongest": 6, "kinetic_energy_and_motion": "Cu 79%"}, {"frequency_cm-1": 101, "symmetry": "B1", "area_percent_of_strongest": "<1", "kinetic_energy_and_motion": "Cu 44%, Se 30%, Al 19%"}, {"frequency_cm-1": 117, "symmetry": "B3", "area_percent_of_strongest": "<1", "kinetic_energy_and_motion": "Se 45%, Cu 39%"}, {"frequency_cm-1": 135, "symmetry": "B2", "area_percent_of_strongest": 2, "kinetic_energy_and_motion": "Cu 62%, Al 16%"}, {"frequency_cm-1": 175, "symmetry": "B2", "area_percent_of_strongest": 6, "kinetic_energy_and_motion": "Al 31%, Se 26%, S 25%"}, {"frequency_cm-1": 183, "symmetry": "B3", "area_percent_of_strongest": 24, "kinetic_energy_and_motion": "Se 65%, Cu 33%"}, {"frequency_cm-1": 187, "symmetry": "B1", "area_percent_of_strongest": 14, "kinetic_energy_and_motion": "Se 79%, Cu 20%"}, {"frequency_cm-1": 189, "symmetry": "A", "area_percent_of_strongest": 35, "kinetic_energy_and_motion": "Se 79%, Cu 17%"}, {"frequency_cm-1": 206, "symmetry": "B3", "area_percent_of_strongest": 5, "kinetic_energy_and_motion": "S 39%, Cu 28%, Al 24%; stretches Cu–S"}, {"frequency_cm-1": 265, "symmetry": "B2", "area_percent_of_strongest": 19, "kinetic_energy_and_motion": "S 82%, Cu 16%; stretches Cu–S"}, {"frequency_cm-1": 274, "symmetry": "B1", "area_percent_of_strongest": 6, "kinetic_energy_and_motion": "Se 47%, S 37%"}, {"frequency_cm-1": 275, "symmetry": "B1", "area_percent_of_strongest": 11, "kinetic_energy_and_motion": "S 85%; stretches Cu–S"}, {"frequency_cm-1": 282, "symmetry": "A", "area_percent_of_strongest": 100, "kinetic_energy_and_motion": "S 72%, Al 20%"}, {"frequency_cm-1": 355, "symmetry": "B3", "area_percent_of_strongest": "<1", "kinetic_energy_and_motion": "Al 76%, Se 24%"}, {"frequency_cm-1": 370, "symmetry": "B2", "area_percent_of_strongest": "<1", "kinetic_energy_and_motion": "Al 85%"}, {"frequency_cm-1": 403, "symmetry": "B1", "area_percent_of_strongest": "<1", "kinetic_energy_and_motion": "S 54%, Al 43%; stretches Al–S"}, {"frequency_cm-1": 404, "symmetry": "A", "area_percent_of_strongest": 1, "kinetic_energy_and_motion": "Al 71%, S 25%; stretches Al–S"}, {"frequency_cm-1": 415, "symmetry": "B3", "area_percent_of_strongest": "<1", "kinetic_energy_and_motion": "Al 66%, S 34%; stretches Al–S"}, {"frequency_cm-1": 418, "symmetry": "B2", "area_percent_of_strongest": "<1", "kinetic_energy_and_motion": "Al 51%, S 49%; stretches Al–S"}], "optical_modes_by_where_symmetry_allows_them": {"Raman": "4A", "Raman and infrared": "5B1 + 6B2 + 6B3"}, "mean_electronic_permittivity": 6.47}, "ground_state": {"method": "r²SCAN", "program": "dft", "energy_above_hull_meV_per_atom": 9, "magnetic_order": "none"}, "notes_on_the_results": {"notes": ["With a least direct gap of only 1.82 eV in r²SCAN, the Raman strengths are rough, and in our test a gap of 1.2 eV gave ZnO the wrong strongest line. They grow fast as a gap narrows, so any error in the gap shows in them, and a laser of 2.33 eV that is near the real gap, or above it, gives other strengths, by resonance.", "Polar modes are given at their transverse frequencies, with only the Raman area that is scattered within about 15 cm⁻¹ of those. Their longitudinal and oblique waves scatter at other frequencies, up to 454 cm⁻¹, and are left out of the lines, the total and the shares."]}, "run_times": {"this_property": ["r²SCAN DFPT Γ-point phonons, permittivity and Born charges with their ground state (8 atoms, 96 k-points, further k-points of its own for the field's response): 32 s on 16 vCPUs (AMD EPYC).", "r²SCAN DFPT Raman tensors and χ⁽²⁾ with their ground state (8 atoms, 5×5×5 k-mesh, 7×7×7 k-mesh for the density and further k-points of its own for the field's response): 2.0 min on 16 vCPUs (AMD EPYC).", "Together these used 41 vCPU-minutes."]}}